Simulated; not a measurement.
{"material": "amorphous As₄₈Se₅₂", "family": "infrared chalcogenide glasses", "design": {"base": "Se", "second": "As", "second_percent": 48, "third": null, "third_percent": 0, "fourth": null, "fourth_percent": 0}, "nominal_atomic_percent": {"As": 48.0, "Se": 52.0}, "method": "A learned potential (a NEP) cooled 6 melts of about 100 atoms (starting temperature 1200 K) at 0.7 K/ps, under 0.3 GPa, and another, PET-MAD, annealed them. r²SCAN+rVV10 then relaxed each glass's atoms and volume at 0 K. The melts were cooled under a load, which was chosen to bring six trial glasses near their measured densities. So fast a quench leaves more disorder than a real glass has, and the composition may really crystallise or unmix. The cells were relaxed in r²SCAN+rVV10 at one k-point, without spin, first by VASP and then more tightly by our DFT code, which moved a cell's atoms by up to 1.71 Å. The density, the neighbours, the spectrum and HSE06's levels are our DFT code's, of the cells as it left them. The moduli, the formation energy and any dielectric constant are VASP's, of the cells as VASP had left them. A cell counts as relaxed if no force is over 0.15 eV/Å. A learned potential proposes how the ions follow a strain or a field, and directions in which it slides are pinned. That can leave one cell's modulus a fifth too high. The moduli are Voigt's averages, an upper bound. Neighbours are counted within 0.4 Å of the sum of their covalent radii but not across four-membered rings, and their means are over the atoms. The mean bond length averages each kind of bond's median. The formation energy is from the elements' crystals and molecules, whose runs had their own cutoff and k-meshes, with no correction. The electrons' responses are plain r²SCAN's. The spectrum is our DFT code's, of independent electrons on a 2×2×2 mesh, with the empty bands raised by HSE06's shift. Tauc's line is fitted where α is 100,000 to 400,000 per cm. The index is at 1550 nm, from that spectrum alone. The index leaves out the defects' absorption, below the Tauc gap or under 0.25 eV in r²SCAN. From that cut up to the foot of the range of Tauc's fit, or to 0.2 eV above the cut if that is higher, ε₂ is capped by a curve of Tauc's form, (1 − cut/E)², which is scaled to meet the spectrum there, so that ε₂ falls to zero with no step. That shape is a choice. The index's standard error holds the cut and the cap still. A nearly gapless cell's index can be a fifth from the others'. In plain r²SCAN the mean gap of the cells is 1.02 eV at Γ, but 0.92 eV on the spectrum's mesh, so a gap at Γ can overstate a cell's band gap.", "check_against_measurements": {"summary": "Against measurements on chalcogenide films and glasses, this method's mean error, and its root-mean-square error in a change, were: density 3% low and 4% (32 cases, and 1 with no value); Young's modulus 14% low and 20% (32 cases); index 7% high and 11% (18 cases); dielectric constant κ 4% high and 24% (8 cases, and 2 with no value); Tauc gap 22% low and 29% (27 cases). Over amorphous materials of all sorts, they were 1% high and 2% for 50 bond lengths, and 1% high and 13% for 53 coordination numbers. Between like materials the Tauc gap did no better than predicting no change. There were too few cases to judge dielectric constant κ. No formation energy or thermal conductivity was compared. The check didn't have the cap on the spectrum, or our DFT code's relaxation, spectra and levels, so the errors with those are untested.", "properties": {"density": {"bar": "met", "least_change_taken_as_resolved": "10%"}, "Young's modulus": {"bar": "missed, with an error in a change of 20%, against a bar of 13% and 44% for predicting no change", "least_change_taken_as_resolved": "22%"}, "refractive index": {"bar": "missed, with an error in a change of 11%, against a bar of 3.5% and 22% for predicting no change", "least_change_taken_as_resolved": "13%"}, "mean bond length": {"bar": "missed, with an error in a change of 2.7% among films, against a bar of 2% and 22% for predicting no change", "least_change_taken_as_resolved": "4%"}, "mean coordination number": {"bar": "missed, with an error in a change of 13% (15% among films), against a bar of 10% and 69% for predicting no change", "least_change_taken_as_resolved": "17%"}}, "failed": {"Tauc gap, between like materials": "an error in a change of 29%, against a bar of 9% and 24% for predicting no change"}}, "density_g_per_cm3": {"mean": 4.461, "standard_error": 0.027, "cells": 6}, "youngs_modulus_gpa": null, "refractive_index": {"mean": 2.949, "standard_error": 0.028, "cells": 6}, "static_dielectric_constant": {"mean": 11.878, "standard_error": 1.423, "cells": 2}, "tauc_gap_ev": {"mean": 1.428, "standard_error": 0.039, "cells": 6}, "mean_coordination": {"mean": 2.483, "standard_error": 0.006, "cells": 6}, "mean_bond_length_angstrom": {"mean": 2.436, "standard_error": 0.002, "cells": 6}, "formation_energy_ev_per_atom": {"mean": -0.016, "standard_error": 0.002, "cells": 6}, "reuss_lower_bound_on_youngs_modulus_gpa": null, "neighbours": {"As": {"As": {"number": 0.875, "median_distance_angstrom": 2.51}, "Se": {"number": 2.139, "median_distance_angstrom": 2.421}}, "Se": {"As": {"number": 1.974, "median_distance_angstrom": 2.421}}}, "spectrum": {"note": "Near and below the gap it includes the defect states that so fast a quench leaves. There one cell's transition can dominate, and so coarse a mesh can exaggerate it.", "photon_energy_ev": [0.4, 0.9, 1.4, 1.9, 2.4, 2.9, 3.4, 3.9, 4.4], "epsilon_2": [0.0, 0.044, 0.361, 1.961, 5.051, 7.862, 9.576, 10.272, 10.508]}, "each_cells_hse06_gap_between_levels_at_gamma_ev": [1.402, 0.833, 1.66, 1.657, 1.517, 1.411], "hse06_shift_of_the_spectrum_ev": 0.452, "each_cells_refractive_index": [3.046, 2.916, 2.983, 2.866, 2.891, 2.985], "notes_on_the_results": {"why_null": "Values of youngs_modulus_gpa and reuss_lower_bound_on_youngs_modulus_gpa that aren't known to be sound are left out.", "remarks": ["Cell 1 gave no response to a field. The electrons didn't reach self-consistency.", "Cell 2 gave no response to a field. As VASP had left it, its gap in r²SCAN is under 0.25 eV, which is too narrow for a finite field.", "HSE06's highest filled and lowest empty levels at Γ may be a defect's.", "HSE06's shift is how much further apart it puts the six levels on each side of the gap, on average, than r²SCAN does.", "Tauc's line is fitted to the cells' mean r²SCAN spectrum of independent electrons, raised by HSE06's shift, where α is 100,000 to 400,000 cm⁻¹.", "The cells that have a spectrum have a mean density of 4.461 g/cm³.", "The index depends on the place and the shape of its cut. With a linear ramp from 0.2 eV below the cut to 0.2 eV above it, in place of the cap, it would be 2.958."]}, "run_times": ["melt and quench on a learned NEP in LAMMPS, and an anneal on PET-MAD-S 1.6, 6 runs (100 atoms): 719 to 1,004 s each on 4 vCPUs (AMD EPYC, Intel Xeon).", "r²SCAN+rVV10 relaxation in our DFT code, 6 runs (100 atoms): 57 to 504 s each on 8 vCPUs (AMD EPYC, Intel Xeon).", "r²SCAN optical spectrum and HSE06 levels in our DFT code, 6 runs (100 atoms): 116 to 362 s each on 16 vCPUs (AMD EPYC, Intel Xeon)."]}